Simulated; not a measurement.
{"formula": "CaSc4Ag5", "space_group": "P4/mmm", "property": "plasma frequency and Fermi velocity", "method": {"name": "r²SCAN", "program": "The DFT code and BoltzTraP2 26.3.1", "known_error": "In our tests on 28 metals, its plasma frequencies missed the measured ones by 13% in the median and were mostly too high, most of all in the magnets Fe and FeSn, at 1.7 and 2.6 times the measured."}, "notes": ["BoltzTraP2 interpolated the bands from 1680 irreducible k-points. The sums over the Fermi surface are at 300 K, without spin–orbit coupling. The plasma frequency is Drude's, unscreened. All electrons are taken to have one mean free path λ, which isn't calculated. Correlations that make electrons heavier are left out."], "values": {"plasma_frequency_eV": 4.33, "rms_fermi_velocity_1e5_m_per_s": 4.7, "resistivity_times_mean_free_path_1e-16_ohm_m2": 13.0, "lowest_plasma_frequency_eV": 3.27, "highest_plasma_frequency_eV": 4.77, "resistivity_times_mean_free_path_along_best_axis_1e-16_ohm_m2": 11.1, "resistivity_times_mean_free_path_along_worst_axis_1e-16_ohm_m2": 19.9}, "structure": {"cell": {"a": 3.455, "c": 17.434}, "sites": [["Ca", "1a", 0, 0, 0], ["Sc", "2g", 0, 0, 0.2096], ["Sc", "2g", 0, 0, 0.4031], ["Ag", "1d", 0.5, 0.5, 0.5], ["Ag", "2h", 0.5, 0.5, 0.1203], ["Ag", "2h", 0.5, 0.5, 0.3063]], "relaxed_in": "r²SCAN", "starting_structure": "a calculated one from the Alexandria database"}, "ground_state": {"method": "r²SCAN", "program": "dft", "energy_above_hull_meV_per_atom": 11, "magnetic_order": "none"}, "notes_on_the_results": {"notes": ["The plasma frequency is 4.77 eV in the ab plane and 3.27 along c, with a root mean square of 4.33. On their own k-mesh, these sums have 0.67 states per eV and atom at the Fermi level.", "The resistivity times λ is 11.1 × 10⁻¹⁶ Ω m² in the ab plane and 19.9 along c, with a harmonic mean of 13.0."]}, "run_times": {"this_property": ["r²SCAN single point with band energies (10 atoms, 256 k-points, bands at 56 k-points): 23 s on 4 vCPUs (AMD EPYC).", "r²SCAN single point with band energies, 9 runs (10 atoms, 256 k-points): from 11 s (bands at 120 k-points) to 29 s (bands at 320 k-points) on 16 vCPUs (AMD EPYC), summing to 3.2 min.", "BoltzTraP2, band interpolation and Boltzmann transport, 5 runs (10 atoms, 9 bands): from 6 s (56 irreducible k-points) to 28 s (1,680 irreducible k-points) on 4 vCPUs (AMD EPYC), summing to 58 s.", "Together these used 57 vCPU-minutes."]}}